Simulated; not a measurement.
{"material": "rutile TiO₂ with 2 Zn for Ti and 2 O vacancies in 8 formula units, in the lowest arrangement found, stress-free", "wanted": "its energy against competing phases", "series": ["rutile TiO₂ with 2 M for Ti and 2 O vacancies in 8 formula units, in the lowest arrangement found, stress-free: M changes", "rutile TiO₂ with n times 1 Zn for Ti and 1 O vacancy, in the lowest arrangement found, stress-free: the share changes"], "method": "Plane-wave PAW DFT in VASP 6.6.1 (a patched build, r10 and r13), at 0 K and without spin, in a neutral periodic cell, Ti₆Zn₂O₁₄. It has a cutoff of 600 eV, mostly the GW potentials, a correction for Pulay stress, and 16 k-points, moved a quarter of a step off Γ. The learned potential PET-MAD relaxed all 96 distinct arrangements of the added and missing atoms. It then searched for distortions from 222 shaken starts, and PBEsol relaxed its lowest 2 minima and went on from the lowest. The arrangements had two searches, of which the second and longer favoured symmetric ones, and replaced the first only if PBEsol put it 3 meV per formula unit lower. As the cell repeats, its added Zn atoms form endless rows of sites under 4.7 Å apart. Each functional relaxed the atoms and the lattice itself, and went on downhill wherever a vibration at Γ was unstable, alone or with a strain, whose stiffness was taken from the learned potential. So only distortions with this cell's period were tried. Each other phase has its own search and relaxations, in a cell and on a k-mesh of its own. The α-PbO₂-type and brookite cells had no test of their vibrations in DFT. For the α-PbO₂-type cell, each functional relaxed PBEsol's lowest form and at least one other, which PBEsol put within 20 meV per formula unit of its lowest, or within 5 meV for each 1% less volume, and which was over 2% denser or the first search's lowest. Each kept its own lowest that was still that phase. In r²SCAN+rVV10 and the LDA the kept form came from a start that PBEsol had put higher. The other functionals then relaxed each such form too, and took it if it was lower and still that phase. For the brookite cell, each functional relaxed PBEsol's lowest form and at least one other, which PBEsol put within 20 meV per formula unit of its lowest, or within 5 meV for each 1% less volume, and which was over 2% denser or the first search's lowest. Each kept its own lowest that was still that phase. In r²SCAN+rVV10 and the LDA the kept form came from a start that PBEsol had put higher. The other functionals then relaxed each such form too, and took it if it was lower and still that phase. Since the functionals then had different forms of the anatase cell, r²SCAN+rVV10, PBEsol and the LDA each relaxed another functional's form too. That gave no minimum of this phase over 0.5 meV per formula unit below the one that each functional already had, which may be such a form itself. HSE06's energies are for the r²SCAN+rVV10 structures, as PBEsol's on a fine k-mesh plus the hybrid's change from it on a coarse one. For the α-PbO₂-type and brookite cells it has the lower of two: on the form that r²SCAN+rVV10 kept, and on that functional's relaxation of the one that PBEsol had chosen.", "definitions": "A formula unit is that of the undoped host, TiO₂, with its share of any added or missing atoms. Energies have no zero-point or thermal part, and no surfaces. A cell's framework is the bonds of the cations on Ti's sites, up to 1.3 times each one's mean length. The cell counts as its phase while it keeps most of the ideal framework's bonds, gains few others, and keeps roughly its shape, so it may be tilted, distorted, or rebuilt around a dopant. Coordinations are Hoppe's effective ones.", "known_errors": ["Against measurements, where the first method is judged by marks that were set beforehand.", "The enthalpy from undoped rutile to anatase, brookite and α-PbO₂-type TiO₂, in r²SCAN+rVV10, PBEsol, the LDA and HSE06: 3 changes are off by 169%, 287%, 240% and 305% of their mean size (mark 50%); the sign is right in 0, 0, 0 and 0 of 3 (mark 100%). That misses.", "Every method here puts undoped anatase, brookite and α-PbO₂-type TiO₂ below rutile, though all three are measured to lie above it.", "In four cases, finer k-meshes moved these energies by up to 1.5 meV per formula unit (6% of that difference), and HSE06's by up to 4 meV (1% of that one).", "A doped cell is one arrangement, and not an average over them. So the arrangement, and the cell's shape, can decide the sign of a change, and of a trend with the share.", "The learned potential slightly favours polar forms. Of the first 135 cells that were searched again from another seed, two ended lower, by 1 and 4 meV per formula unit. "], "doubts": ["Some of these results are doubtful; see the notes after them."], "the anatase phase's energy over the rutile one's, in meV per formula unit": {"r²SCAN+rVV10": -153.5, "PBEsol": -154.2, "LDA": -139.7, "HSE06": -192.4, "methods_agree_on_the_sign": "yes"}, "the α-PbO₂-type phase's energy over the rutile one's, in meV per formula unit": {"r²SCAN+rVV10": -156.5, "PBEsol": -122.1, "LDA": -144.9, "HSE06": -121.7, "methods_agree_on_the_sign": "yes"}, "the brookite phase's energy over the rutile one's, in meV per formula unit": {"r²SCAN+rVV10": -88.1, "PBEsol": -112.8, "LDA": -97.4, "HSE06": -150.9, "methods_agree_on_the_sign": "yes"}, "changes": {"from": "rutile TiO₂, stress-free", "the anatase phase's energy over the rutile one's, in meV per formula unit": {"r²SCAN+rVV10": -149.2, "PBEsol": -91.4, "LDA": -105.1, "HSE06": -101.1, "methods_agree_on_the_sign": "yes"}, "the α-PbO₂-type phase's energy over the rutile one's, in meV per formula unit": {"r²SCAN+rVV10": -129.9, "PBEsol": -99.7, "LDA": -116.4, "HSE06": -115.5, "methods_agree_on_the_sign": "yes"}, "the brookite phase's energy over the rutile one's, in meV per formula unit": {"r²SCAN+rVV10": -72.4, "PBEsol": -71.5, "LDA": -66.0, "HSE06": -110.1, "methods_agree_on_the_sign": "yes"}}, "each_phase_in_r²SCAN+rVV10": {"rutile": {"space_group": "P1", "a_b_c_A": [4.577, 4.636, 3.022], "volume_per_formula_unit_A3": 32.04, "mean_bond_A_and_coordination": {"Zn": [1.993, 4.3], "Ti": [1.907, 5.0]}, "framework's_bonds": {"ideal": 42, "lost": 0, "new": 0}, "largest_shift_from_an_ideal_site_A": 0.56, "HSE06_gap_eV": 4.11}, "anatase": {"space_group": "P2_1", "a_b_c_A": [3.384, 3.845, 10.242], "volume_per_formula_unit_A3": 33.31, "mean_bond_A_and_coordination": {"Ti": [1.877, 4.6], "Zn": [2.005, 4.5]}, "framework's_bonds": {"ideal": 42, "lost": 4, "new": 4}, "largest_shift_from_an_ideal_site_A": 1.26, "HSE06_gap_eV": 4.55}, "α-PbO₂-type": {"space_group": "P-1", "a_b_c_A": [4.712, 5.179, 5.015], "volume_per_formula_unit_A3": 29.48, "mean_bond_A_and_coordination": {"Ti": [1.923, 5.2], "Zn": [1.976, 4.2]}, "framework's_bonds": {"ideal": 42, "lost": 0, "new": 2}, "largest_shift_from_an_ideal_site_A": 0.91, "HSE06_gap_eV": 4.2}, "brookite": {"space_group": "P2_1", "a_b_c_A": [9.993, 5.344, 5.153], "volume_per_formula_unit_A3": 33.66, "mean_bond_A_and_coordination": {"Zn": [1.96, 3.9], "Ti": [1.911, 5.1]}, "framework's_bonds": {"ideal": 42, "lost": 2, "new": 2}, "largest_shift_from_an_ideal_site_A": 1.19, "HSE06_gap_eV": 4.37}}, "notes_on_the_results": {"doubts": ["From some starts the learned potential relaxed the rutile cell into another structure, which it put about 135 meV per formula unit lower, so that cell is probably only metastable.", "The anatase cell ends in another form in the LDA than in r²SCAN+rVV10 and PBEsol, so their values are for different structures, in which some distances differ by about 0.8 Å or more, even at one volume.", "From some starts the learned potential relaxed the anatase cell into another structure, which it put about 126 meV per formula unit lower, so that cell is probably only metastable.", "The anatase cell is partly rebuilt, since in r²SCAN+rVV10 and PBEsol its framework has 4 bonds that the ideal phase lacks.", "The anatase cell is partly rebuilt, since in the LDA its framework has 6 bonds that the ideal phase lacks.", "The anatase cell is at the edge of what counts as that phase, since in the LDA its bonds or its shape have changed by more than the search itself allowed.", "The α-PbO₂-type cell ends in another form in PBEsol than in r²SCAN+rVV10 and the LDA, so their values are for different structures, in which some distances differ by about 1.6 Å or more, even at one volume.", "From some starts the learned potential relaxed the α-PbO₂-type cell into another structure, which it put about 156 meV per formula unit lower, so that cell is probably only metastable.", "The α-PbO₂-type cell is partly rebuilt, since in r²SCAN+rVV10 and the LDA its framework has 2 bonds that the ideal phase lacks.", "The α-PbO₂-type cell is partly rebuilt, since in PBEsol its framework has 4 bonds that the ideal phase lacks.", "The brookite cell ends in another form in PBEsol than in r²SCAN+rVV10 and the LDA, so their values are for different structures, in which some distances differ by about 0.9 Å or more, even at one volume.", "From some starts the learned potential relaxed the brookite cell into another structure, which it put about 90 meV per formula unit lower, so that cell is probably only metastable.", "The brookite cell is partly rebuilt, since in r²SCAN+rVV10 and the LDA its framework has 2 bonds that the ideal phase lacks.", "HSE06's energy for the α-PbO₂-type cell isn't for the form that r²SCAN+rVV10 kept, but for another of that functional's relaxed forms, which HSE06 puts 26 meV per formula unit lower.", "HSE06's energy for the brookite cell isn't for the form that r²SCAN+rVV10 kept, but for another of that functional's relaxed forms, which HSE06 puts 20 meV per formula unit lower."]}, "run_times": ["a search with the learned potential PET-MAD, 4 runs (22 atoms): 213 to 337 s each on 16 vCPUs (AMD EPYC, Intel Xeon).", "a search with the learned potential PET-MAD, 4 runs (22 atoms): 190 to 418 s each on 32 vCPUs (AMD EPYC, Intel Xeon).", "PBEsol relaxation in VASP, 16 runs (22 atoms): 72 to 454 s each on 16 vCPUs (AMD EPYC, Intel Xeon).", "PBEsol forces on displaced atoms in VASP, 12 runs (22 atoms): 705 to 1,285 s each on 16 vCPUs (AMD EPYC, Intel Xeon).", "r²SCAN+rVV10 relaxation in VASP, 11 runs (22 atoms): 458 to 1,407 s each on 16 vCPUs (AMD EPYC, Intel Xeon).", "PBEsol permittivity and Born charges by perturbation theory in VASP, 3 runs (22 atoms): 674 to 1,032 s each on 16 vCPUs (AMD EPYC, Intel Xeon).", "r²SCAN+rVV10 forces on displaced atoms in VASP, 9 runs (22 atoms): 673 to 1,372 s each on 16 vCPUs (AMD EPYC, Intel Xeon).", "r²SCAN+rVV10 forces on a crystal that slides across the grid in VASP, 4 runs (22 atoms): 653 to 1,142 s each on 16 vCPUs (AMD EPYC).", "LDA relaxation in VASP, 9 runs (22 atoms): 59 to 636 s each on 16 vCPUs (AMD EPYC, Intel Xeon).", "LDA forces on displaced atoms in VASP, 9 runs (22 atoms): 134 to 1,030 s each on 16 vCPUs (AMD EPYC, Intel Xeon).", "r²SCAN+rVV10 relaxation under constant forces in VASP, 2 runs (22 atoms): 1,223 to 1,356 s each on 16 vCPUs (AMD EPYC).", "r²SCAN+rVV10 levels on a fine mesh in VASP (22 atoms): 509 s on 16 vCPUs (AMD EPYC).", "PBEsol relaxation under constant forces in VASP, 2 runs (22 atoms): 260 to 292 s each on 16 vCPUs (AMD EPYC).", "PBEsol levels on a fine mesh in VASP, 7 runs (22 atoms): 196 to 370 s each on 16 vCPUs (AMD EPYC, Intel Xeon).", "LDA permittivity and Born charges by perturbation theory in VASP (22 atoms): 1,054 s on 16 vCPUs (AMD EPYC).", "LDA relaxation under constant forces in VASP, 2 runs (22 atoms): 220 to 221 s each on 16 vCPUs (AMD EPYC).", "LDA levels on a fine mesh in VASP (22 atoms): 274 s on 16 vCPUs (AMD EPYC).", "HSE06 single point in VASP, 6 runs (22 atoms): 444 to 669 s each on 32 vCPUs (AMD EPYC, Intel Xeon).", "dielectric-dependent hybrid single point in VASP (22 atoms): 503 s on 32 vCPUs (AMD EPYC).", "a relaxation with the learned potential PET-MAD, 4 runs (22 atoms): 33 to 45 s each on 8 vCPUs (AMD EPYC, Intel Xeon)."]}